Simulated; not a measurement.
{"formula": "Mg3Ag5Sn", "space_group": "P6_3/mcm", "property": "plasma frequency and Fermi velocity", "method": {"name": "r²SCAN", "program": "The DFT code and BoltzTraP2 26.3.1", "known_error": "In our tests on 28 metals, its plasma frequencies missed the measured ones by 13% in the median and were mostly too high, most of all in the magnets Fe and FeSn, at 1.7 and 2.6 times the measured."}, "notes": ["BoltzTraP2 interpolated the bands from 12546 irreducible k-points. The sums over the Fermi surface are at 300 K, without spin–orbit coupling. The plasma frequency is Drude's, unscreened. All electrons are taken to have one mean free path λ, which isn't calculated. Correlations that make electrons heavier are left out."], "values": {"plasma_frequency_eV": 5.77, "rms_fermi_velocity_1e5_m_per_s": 9.58, "resistivity_times_mean_free_path_1e-16_ohm_m2": 15.8, "lowest_plasma_frequency_eV": 5.24, "highest_plasma_frequency_eV": 6.7, "resistivity_times_mean_free_path_along_best_axis_1e-16_ohm_m2": 12.1, "resistivity_times_mean_free_path_along_worst_axis_1e-16_ohm_m2": 18.7}, "structure": {"cell": {"a": 8.19, "c": 5.789}, "sites": [["Mg", "6g", 0.3539, 0, 0.25], ["Ag", "4d", "1/3", "2/3", 0], ["Ag", "6g", 0.6754, 0, 0.25], ["Sn", "2b", 0, 0, 0]], "relaxed_in": "r²SCAN", "starting_structure": "a calculated one from the Alexandria database"}, "ground_state": {"method": "r²SCAN", "program": "dft", "energy_above_hull_meV_per_atom": 77, "magnetic_order": "none"}, "notes_on_the_results": {"notes": ["The plasma frequency is 5.24 eV in the ab plane and 6.70 along c, with a root mean square of 5.77. On their own k-mesh, these sums have 0.26 states per eV and atom at the Fermi level.", "The resistivity times λ is 18.7 × 10⁻¹⁶ Ω m² in the ab plane and 12.1 along c, with a harmonic mean of 15.8."]}, "run_times": {"this_property": ["r²SCAN single point with band energies, 47 runs (18 atoms, 175 k-points): from 14 s (bands at 35 k-points) to 1.9 min (bands at 627 k-points) on 16 vCPUs (Intel Xeon), summing to 51 min.", "BoltzTraP2, band interpolation and Boltzmann transport, 6 runs (18 atoms, 8 bands): from 11 s (70 irreducible k-points) to 66 s (2,300 irreducible k-points) on 4 vCPUs (AMD EPYC), summing to 2.5 min.", "BoltzTraP2, band interpolation and Boltzmann transport, 2 runs (18 atoms, 8 bands): 4.2 min (6,144 irreducible k-points) and 16 min (12,546 irreducible k-points) on 32 vCPUs (Intel Xeon).", "Together these used 25 vCPU-hours."]}}